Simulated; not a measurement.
{"formula": "YPd3As2", "space_group": "P-3m1", "property": "optical response and colour of a metal", "method": {"name": "r²SCAN", "program": "dft", "known_error": "In our tests on 21 metals, its reflectance near 633 nm missed the measured one by 4 percentage points in the median, but by 19 to 28 in copper, TiN and AuAl₂, and in an earlier test by 38 in VN."}, "notes": ["The spectrum is that of independent particles, without local fields or spin–orbit coupling. The free electrons' damping isn't calculated, but taken as 0.1 eV. The transitions between bands are smeared by 0.1 eV, and their lifetimes, which would smooth peaks and dips, are left out.", "A reflectance is a flat surface's at normal incidence, and the colour is that of its mirror reflection in daylight. They and ε are means over polarisations. The film is free-standing and has that mean ε, and the sunlight is AM1.5G. The sphere is far smaller than the wavelength, and a value for a range is a mean over photon energy. The dip is the lowest clear local minimum from 390 to 750 nm, and its place is only rough.", "The lowest plasmon is taken as the first energy at which ε₁ rises through zero with an ε₂ under 2, or under 5 if that zero is sharp. The strongest peak of energy loss can lie far higher. Over 8 eV ε₁ often grazes zero, so the plasmon can be many eV wide, and another zero could have counted. Its energy hasn't been tested against measurement."], "caution": "The crystal's structure or ground state is in some doubt; see the notes after the results.", "structure": {"cell": {"a": 4.291, "c": 6.597}, "sites": [["Y", "1a", 0, 0, 0], ["Pd", "1b", 0, 0, 0.5], ["Pd", "2d", "1/3", "2/3", 0.3161], ["As", "2d", "1/3", "2/3", 0.7402]], "relaxed_in": "r²SCAN", "starting_structure": "a calculated one from the Open Quantum Materials Database"}, "values": {"unscreened_plasma_energy_of_free_electrons_eV": 5.14, "least_unscreened_plasma_energy_over_polarisations_eV": 4.66, "polarisation_of_plasmon_and_onset": "across c", "lowest_plasmon_eV": 14.74, "interband_onset_eV": null, "reflectance_percent": {"450 nm": 38, "550 nm": 37, "633 nm": 41, "650 nm": 44}, "permittivity_at_633_nm": {"ε1": -0.83, "ε2": 7.6}, "dip_in_reflectance": {"wavelength_nm": 530, "reflectance_percent": 36}, "interband_ε2": {"0.5 eV": 57, "0.75 eV": 47, "1 eV": 27, "1.25 eV": 12, "1.5 eV": 9.0, "2 eV": 7.5, "3 eV": 9.9, "5 eV": 7.1}, "plasmonic_quality_−ε1/ε2_at_633_nm": 0.11, "colour_CIELAB": {"L*": 68, "a*": 3, "b*": 0, "C*": 3}, "sunlight_absorbed_by_an_opaque_piece_percent": 42, "daylight_through_a_10_nm_film_percent": 45, "width_of_hyperbolic_range_eV": 0.0, "absorption_of_a_small_sphere_in_water_um2_per_um3": {"400 to 700 nm": 22, "700 to 1350 nm": 8.3}, "mean_interband_ε2_from_800_to_2500_nm": 28}, "ground_state": {"method": "r²SCAN", "program": "dft", "energy_above_hull_meV_per_atom": 80, "magnetic_order": "none"}, "notes_on_the_results": {"notes": ["The free electrons' plasma energy is 5.14 eV (5.4 across c and 4.7 along c). The plasmon is given for light polarised across c, where the crystal conducts best. That polarisation's ε₁ first rises through zero at 2.19 eV, but with an ε₂ of 8.6 that is too damped to count as a plasmon. The lowest zero that is sharp, or has little loss, is the plasmon at 14.74 eV.", "Up to 8 eV, the mean ε₂ of the transitions between bands has a local peak of 9.9 at 2.9 eV. For light polarised across c, the ε₂ of the transitions between bands is already over 1 at 0.3 eV, the lowest energy that is looked at, so no onset is given. A clear window, in which it stays under 1 just above the plasmon, is looked for only where the plasmon lies under 5 eV.", "At 633 nm, by axis, ε is −2.0 + 7.7i across c and 1.4 + 7.5i along c. Depending on the polarisation, it reflects 44% across c and 34% along c, a contrast of 10 points.", "Between 0.5 and 5 eV, a small sphere of it in water absorbs with its most prominent peak at 1.90 eV, where its cross-section for each volume is 25 μm² per μm³ and ε is −3.1 + 7.5i for the polarisation that absorbs most. By 5 eV that cross-section has risen further, to 57. The sphere's plasmon needs ε₁ near −3.5 and a small ε₂.", "From 7.01 eV to 7.49 eV, ε₁ is negative for one polarisation and positive for another, and that is the widest of several such stretches. But to count as hyperbolic it has to be larger in size than ε₂ in both, and no such range is 0.05 eV wide. Within that stretch it comes nearest at 7.43 eV, where ε is −0.54 + 6.4i across c and 0.49 + 5.8i along c.", "The remaining notes are on the crystal's structure and ground state.", "Another structure of this formula, one built by analogy with a form of GdPd₃As₂, in space group C2/m, lies 70 meV per atom below the crystal."]}, "run_times": {"this_property": ["r²SCAN single point with independent-particle optics (6 atoms, 700 k-points, 101 bands, k·p interpolation between the k-points): 59 s on 4 vCPUs (Intel Xeon)."]}}